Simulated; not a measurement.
{"formula": "Ba2Sr3InAl5", "space_group": "P-6m2", "property": "Bader charges", "method": {"name": "r²SCAN, with Bader's analysis of the density", "program": "our DFT code", "known_error": "In our tests on over 100 crystals, our DFT code's and VASP's mean charges of an element differed by 0.01 e in the median, and by about 0.3 e at most, in perchlorates, where our DFT code's match a calculation with all the electrons."}, "notes": ["Sites are numbered by element in the order of the structure's list, and are given only where an element's atoms differ by 0.05 e or more.", "A Bader charge is not an oxidation state: in a salt it's usually smaller, and in an alloy it also counts how the atoms share the space.", "Our own script averages the atoms' charges, and gives any maximum of the density on a bond between two like atoms of a non-metal or metalloid to those atoms.", "Electrons between the atoms, as in an electride, count as an atom's unless the density has a maximum there."], "structure": {"cell": {"a": 5.942, "c": 11.029}, "sites": [["Ba", "2g", 0, 0, 0.1979], ["Sr", "1c", "1/3", "2/3", 0], ["Sr", "2i", "2/3", "1/3", 0.3305], ["In", "1e", "2/3", "1/3", 0], ["Al", "2h", "1/3", "2/3", 0.3151], ["Al", "3k", 0.1593, 0.8407, 0.5]], "relaxed_in": "r²SCAN", "starting_structure": "a calculated one from the Open Quantum Materials Database"}, "values": {"mean_charges_e": {"Ba": 1.04, "Sr": 1.24, "In": -2.12, "Al": -0.74}, "charges_of_unlike_sites_e": {"Al1": -0.97, "Al2": -0.59}, "mean_basin_volumes_Å3": {"Ba": 32.2, "Sr": 22.2, "In": 60.4, "Al": 29.1}}, "ground_state": {"method": "r²SCAN", "program": "our DFT code", "energy_above_hull_meV_per_atom": 0, "magnetic_order": "none"}, "run_times": {"this_property": ["Our DFT code, r²SCAN single point with Bader charges (11 atoms, 405 k-points): 34 s on 4 vCPUs (AMD EPYC)."]}}